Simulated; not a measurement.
{"formula": "Ti2IrSi2", "space_group": "P4/mbm", "property": "relaxed structure and formation energy", "method": {"name": "r²SCAN", "program": "dft", "known_error": "On alloys and other crystals with few anions or none in our tests, it missed measured formation enthalpies by 0.05 eV per atom and volumes by 1.5% on average. Its competing phases and elements may have used any of our builds. Put on one zero, their energies agreed within 0.13 meV per atom in nine of ten, but about one magnetic run in fifty ended in another state."}, "notes": ["A learned potential took the relaxation's first steps, and DFT finished it. No distortion of lower symmetry was looked for, except any that an order of spins or orbitals brings, so the crystal may be unstable against one.", "The values with spin–orbit coupling rest on a further run, with no atom moved. All the others leave it out.", "The hull is built from a list of measured and predicted phases of these elements, in the same method. Most of those were relaxed by a learned potential and then loosely by DFT, which in a few left the potential's cell as it was.", "In our tests the cohesive energies of 22 transition metals missed by 0.4 eV per atom on average, and a compound carries its elements' errors in proportion.", "The states at the Fermi level are averaged over about 0.1 eV.", "The formation energy is relative to ω-Ti (lower in r²SCAN than its usual form), fcc Ir and diamond Si.", "Our list of phases has no other structure of this formula, so none was compared."], "structure": {"cell": {"a": 6.103, "c": 3.913}, "sites": [["Ti", "4g", 0.1638, 0.6638, 0], ["Ir", "2b", 0, 0, 0.5], ["Si", "4h", 0.3631, 0.8631, 0.5]], "relaxed_in": "r²SCAN", "before_relaxation": {"source": "a calculated one from the Alexandria database", "space_group": "P4/mbm", "cell": {"a": 6.141, "c": 3.914}, "sites": [["Ti", "4g", 0.1639, 0.6639, 0], ["Ir", "2b", 0, 0, 0.5], ["Si", "4h", 0.3633, 0.8633, 0.5]]}}, "values": {"formation_energy_eV_per_atom": -0.962, "energy_above_hull_meV_per_atom": 0, "cohesive_energy_eV_per_atom": 6.13, "band_gap_eV": 0.0, "states_at_fermi_level_per_eV_per_atom": 0.53, "unenhanced_sommerfeld_coefficient_mJ_per_K2_per_mol_of_atoms": 1.26, "density_g_per_cm3": 7.84, "volume_Å3_per_atom": 14.57, "magnetic_order": "none", "formation_energy_with_spin_orbit_eV_per_atom": -0.957, "band_gap_with_spin_orbit_eV": 0.0, "states_at_fermi_level_with_spin_orbit_per_eV_per_atom": 0.54, "dimensions_of_bonding": 3, "is_polar": false, "nearest_neighbours_Å": {"Si–Si": 2.36, "Ir–Si": 2.37, "Ti–Si": 2.6}, "neighbours": {"Ti": "6 Si (2 at 2.60 and 4 at 2.69 Å), 5 Ti (1 at 2.83 and 4 at 3.23 Å) and 4 Ir at 3.01 Å", "Ir": "4 Si at 2.37 Å and 8 Ti at 3.01 Å [cuboctahedron]", "Si": "1 Si at 2.36 Å, 2 Ir at 2.37 Å and 6 Ti (2 at 2.60 and 4 at 2.69 Å)"}, "shortest_distances_of_other_pairs_Å": {"Ir–Ir": 3.91}, "lowest_mixture_of_other_formulas": [{"formula": "TiIrSi", "space_group": "Pnma", "share_of_atoms": 0.6, "formation_energy_eV_per_atom": -1.068, "structure_is_from": "the Materials Project"}, {"formula": "TiSi", "space_group": "Pnma", "share_of_atoms": 0.4, "formation_energy_eV_per_atom": -0.796, "structure_is_from": "the Materials Project"}], "energy_above_that_mixture_meV_per_atom": -3}, "notes_on_the_results": {"notes": ["The relaxed crystal is itself among the listed phases, one from Alexandria.", "No lower state came from starting with parallel or opposed spins."]}, "run_times": {"relaxation_and_ground_state": ["The learned potential PET-MAD, first guess at the structure, which DFT may not use (10 atoms): 12 s on 4 vCPUs (Intel Xeon).", "r²SCAN single point, 10 runs: from 10 s (10 atoms, 216 k-points, light settings) to 58 s (20 atoms, 108 k-points, spin-polarised, light settings) on 4 vCPUs (Intel Xeon), summing to 4.0 min.", "r²SCAN single point (20 atoms, 108 k-points, spin-polarised, light settings): 11 s on 16 vCPUs (AMD EPYC).", "r²SCAN relaxation (10 atoms, 250 k-points, 6 steps): 17 s on 4 vCPUs (Intel Xeon).", "r²SCAN single point with band energies (10 atoms, 300 k-points, bands at 163 k-points): 4 s on 16 vCPUs (AMD EPYC).", "r²SCAN single point with density of states (10 atoms, 128 k-points, 1,024-point k-mesh for the density of states): 23 s on 4 vCPUs (Intel Xeon).", "r²SCAN+SOC single point with density of states (10 atoms, 128 k-points, 1,024-point k-mesh for the density of states): 9 s on 16 vCPUs (AMD EPYC).", "Together these used 26 vCPU-minutes."]}}